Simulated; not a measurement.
{"material": "HfO2 with Y on 12.5% of the cation sites and compensating vacancies on 3.12% of the O sites, with the dopants filling adjacent cation planes in turn, normal to the polar phase's a axis, stress-free", "series": ["HfO2 with 4 Y on cation sites and 2 anion vacancies, in a cell of 32 formula units, stress-free: the dopants' arrangement changes", "HfO2 with 4 X on cation sites and 2 anion vacancies, in a cell of 32 formula units, with the dopants filling adjacent cation planes in turn, normal to the polar phase's a axis, stress-free: the element X changes"], "method": "Plane-wave PAW DFT in our DFT code, with static nuclei, in a neutral periodic cell of 32 formula units, Hf28Y4O62. Structures were searched with the learned potential PET-MAD, which also proposed the steps, and relaxed on r²SCAN+rVV10's forces at the k-point (¼, ¼, ¼). Values in r²SCAN, PBEsol and LDA are each relaxed again in that functional, on its own lattice, and HSE06's are single points on the r²SCAN+rVV10 structures. Energies, gaps and charges are taken on four k-points that include Γ, after a search for lower electronic states, which also tries spin in the main method, and in the others if the gap is narrow. A gap is between the last filled and the first empty level there, a defect's included. The smooth cutoff is centred at 570 eV, or 510 eV in HSE06. The cell's edges are free and its angles held, but for the monoclinic phase's own. The polar phase's long axis is a, its polar and spacer layers alternate along b, and its polar axis is c. Space groups are those of the pure oxides. Each phase was tested for a plateau by relaxing its atoms further, towards 0.001 eV/Å, and then its cell if they moved, and any fall of over 0.5 meV per formula unit was kept. Coordinations are Hoppe's effective ones, with their weighted bond lengths. PET-MAD tried each compensating vacancy or guest anion on each site in turn, separately in each stress-free phase. With several such vacancies that reaches only a few of their arrangements, so a phase's lowest one may lie several to tens of meV per formula unit under the one that is given. The search for the tetragonal phase leans against forms in which Hf and Zr lose their eighth bond, and of two searches for a sevenfold phase, one that keeps it whole is preferred to one that half collapses. Two cells' levels are lined up by the mean electrostatic potential at their O atoms. There is no vibrational, surface or interface energy.", "known_errors": ["The checks against measurements give mean differences, for r²SCAN+rVV10 unless another method is named. Our marks were set beforehand. A value's is in brackets, and changes between compositions or stresses have to be within 50% of their size, with 80% going the right way.", "The polar phase's lattice constants, against measured ones of HfO2 with Ce, Y or Zr and of ZrO2: 0.6% off on 16 values (mark 1%). This met our marks.", "The HSE06 gap, against a film of Hf0.5Zr0.5O2: 6% too high on 1 value (mark 10%). This met our marks.", "The tetragonal phase's energy over the monoclinic's at 0 K, against the heats of that change in hot HfO2 and ZrO2: 28% too high on 2 values (mark 30%); the change is 98% off. This missed our marks.", "Whether the dopants with which one lab found a high remanent polarisation (Y, La, Sr, Ba, Nd, Sm and Er) favour polar over monoclinic HfO2, at 6.25%, more than those with a low one (Al, Ga, In, Mg, Co and Ni): 42 of 42 pairs go the right way. This met our marks. The order within either group wasn't tested.", "Which way HfO2's phases move with more Y, Sr, Ba, Mg or Ce, against experiment: 5 of 6 go the right way. This met our marks. The wrong one is Mg's.", "Other dopants weren't checked, nor the effects of vacancies or strain.", "VASP's r²SCAN+rVV10 differs by 6% on 23 energies (of 36 meV per formula unit on average).", "In undoped crystals, on 33 energies (of 47 meV per formula unit on average), the differences from the RPA are 6% for r²SCAN+rVV10, 33% for r²SCAN, 13% for PBEsol, 35% for LDA and 50% for HSE06.", "A doped cell's stress-free phases are searched twice, the second time harder. So a lower form may remain.", "Another quasi-random arrangement of the dopants changed 84 energies between phases by 24% on average, and 28 meV per formula unit at most."], "doubts": ["Some of these results are doubtful; see the notes after them."], "energy_over_the_polar_phase_meV_per_formula_unit": {"monoclinic (P2₁/c)": {"r²SCAN+rVV10": -21.2, "r²SCAN": -38.0, "PBEsol": -38.6, "LDA": -26.4, "HSE06": -47.5, "methods_agree_on_the_sign": "yes"}, "antipolar orthorhombic (Pbca)": {"r²SCAN+rVV10": -9.2, "r²SCAN": -7.0, "PBEsol": -7.7, "LDA": -8.5, "HSE06": -5.2, "methods_agree_on_the_sign": "yes"}, "tetragonal (P4₂/nmc)": {"r²SCAN+rVV10": -20.1, "r²SCAN": -15.8, "PBEsol": -19.3, "LDA": -29.0, "HSE06": -19.0, "methods_agree_on_the_sign": "yes"}}, "lowest_of_these": {"r²SCAN+rVV10": "monoclinic or tetragonal (within 2 meV)", "r²SCAN": "monoclinic", "PBEsol": "monoclinic", "LDA": "tetragonal", "HSE06": "monoclinic"}, "changes": {"from": "HfO2 with Y on 12.5% of the cation sites and compensating vacancies on 3.12% of the O sites, stress-free", "the polar phase's own energy, in meV per formula unit": {"r²SCAN+rVV10": -1.9, "r²SCAN": -1.1, "PBEsol": -0.4, "LDA": -0.3, "HSE06": -0.9, "methods_agree_on_the_sign": "too close to tell"}, "the monoclinic (P2₁/c) phase's energy over the polar phase's, in meV per formula unit": {"r²SCAN+rVV10": -1.5, "r²SCAN": -2.8, "PBEsol": -4.9, "LDA": -5.2, "HSE06": -3.9, "methods_agree_on_the_sign": "too close to tell"}, "the antipolar orthorhombic (Pbca) phase's energy over the polar phase's, in meV per formula unit": {"r²SCAN+rVV10": -4.2, "r²SCAN": -3.9, "PBEsol": -4.7, "LDA": -5.5, "HSE06": -3.7, "methods_agree_on_the_sign": "yes"}, "the tetragonal (P4₂/nmc) phase's energy over the polar phase's, in meV per formula unit": {"r²SCAN+rVV10": -10.2, "r²SCAN": -12.1, "PBEsol": -10.0, "LDA": -7.3, "HSE06": -11.5, "methods_agree_on_the_sign": "yes", "note": "In the other case the tetragonal cell has lost many of its eighth bonds."}, "the polar phase's gap, in eV": {"r²SCAN+rVV10": 0.15, "r²SCAN": 0.14, "PBEsol": 0.07, "LDA": 0.07, "HSE06": 0.12, "methods_agree_on_the_sign": "yes"}, "the polar phase's last filled and first empty levels, in eV": {"HSE06": [0.01, 0.13]}}, "phases": {"polar orthorhombic (Pca2₁)": {"search": "PET-MAD relaxed 203 starts, of which 187 kept this phase, and r²SCAN+rVV10 refined 12.", "r²SCAN+rVV10": {"a_b_c_A": [5.238, 5.074, 5.088], "volume_per_cation_site_A3": 33.81, "by_element": {"Y": {"coordination": 6.3, "bond_A": 2.268, "bader_charge_e": 2.24}, "Hf": {"coordination": 6.6, "bond_A": 2.126, "bader_charge_e": 2.72}, "O": {"coordination": 3.4, "bond_A": 2.136, "bader_charge_e": -1.38}}, "mean_anion_shifts_from_fluorite_A": {"tetragonal_along_a": 0.298, "polar_along_c": 0.24, "antipolar_along_c": 0.238}, "rms_shift_from_the_pure_phase_A": 0.21}, "r²SCAN": {"a_b_c_A": [5.253, 5.085, 5.103]}, "PBEsol": {"a_b_c_A": [5.234, 5.071, 5.086]}, "LDA": {"a_b_c_A": [5.186, 5.031, 5.042]}, "gap_eV": {"r²SCAN+rVV10": 4.42, "r²SCAN": 4.47, "PBEsol": 3.9, "LDA": 3.89, "HSE06": 5.53}, "lowest_sites_found": [{"what": "anion vacancy", "bonded_sites": ["Hf", "Hf", "Y"], "nearest_dopant_A": 2.1, "nearest_vacancy_A": 3.0}, {"what": "anion vacancy", "bonded_sites": ["Hf", "Hf", "Hf"], "nearest_dopant_A": 3.7, "nearest_vacancy_A": 3.0}]}, "monoclinic (P2₁/c)": {"search": "PET-MAD relaxed 171 starts, of which 171 kept this phase, and r²SCAN+rVV10 refined 18.", "r²SCAN+rVV10": {"a_b_c_A": [5.307, 5.145, 5.189], "angles_deg": [90.0, 90.0, 98.9], "volume_per_cation_site_A3": 35.0, "by_element": {"Y": {"coordination": 6.3, "bond_A": 2.25, "bader_charge_e": 2.23}, "Hf": {"coordination": 6.5, "bond_A": 2.121, "bader_charge_e": 2.71}, "O": {"coordination": 3.4, "bond_A": 2.133, "bader_charge_e": -1.37}}}, "r²SCAN": {"a_b_c_A": [5.332, 5.165, 5.194], "angles_deg": [90.0, 90.0, 99.0]}, "PBEsol": {"a_b_c_A": [5.309, 5.147, 5.187], "angles_deg": [90.0, 90.0, 99.2]}, "LDA": {"a_b_c_A": [5.255, 5.1, 5.149], "angles_deg": [90.0, 90.0, 99.1]}, "gap_eV": {"r²SCAN+rVV10": 4.09, "r²SCAN": 4.19, "PBEsol": 3.69, "LDA": 3.62, "HSE06": 5.22}, "last_filled_and_first_empty_levels'_shifts_from_the_polar_phase_eV": {"HSE06": [-0.05, -0.36]}, "lowest_sites_found": [{"what": "anion vacancy", "bonded_sites": ["Hf", "Hf", "Hf"], "nearest_dopant_A": 4.3, "nearest_vacancy_A": 5.6}, {"what": "anion vacancy", "bonded_sites": ["Hf", "Y", "Y"], "nearest_dopant_A": 2.0, "nearest_vacancy_A": 5.6}]}, "antipolar orthorhombic (Pbca)": {"search": "PET-MAD relaxed 187 starts, of which 185 kept this phase, and r²SCAN+rVV10 refined 12.", "r²SCAN+rVV10": {"a_b_c_A": [5.233, 5.053, 5.093], "volume_per_cation_site_A3": 33.67, "by_element": {"Y": {"coordination": 6.3, "bond_A": 2.264, "bader_charge_e": 2.24}, "Hf": {"coordination": 6.6, "bond_A": 2.128, "bader_charge_e": 2.72}, "O": {"coordination": 3.4, "bond_A": 2.137, "bader_charge_e": -1.37}}}, "r²SCAN": {"a_b_c_A": [5.245, 5.067, 5.107]}, "PBEsol": {"a_b_c_A": [5.23, 5.051, 5.09]}, "LDA": {"a_b_c_A": [5.186, 5.009, 5.045]}, "gap_eV": {"r²SCAN+rVV10": 4.4, "r²SCAN": 4.46, "PBEsol": 3.9, "LDA": 3.88, "HSE06": 5.52}, "last_filled_and_first_empty_levels'_shifts_from_the_polar_phase_eV": {"HSE06": [-0.08, -0.09]}, "lowest_sites_found": [{"what": "anion vacancy", "bonded_sites": ["Hf", "Hf", "Y"], "nearest_dopant_A": 2.1, "nearest_vacancy_A": 3.0}, {"what": "anion vacancy", "bonded_sites": ["Hf", "Hf", "Hf"], "nearest_dopant_A": 3.7, "nearest_vacancy_A": 3.0}]}, "tetragonal (P4₂/nmc)": {"search": "PET-MAD relaxed 179 starts, of which 177 kept this phase, and r²SCAN+rVV10 refined 11.", "r²SCAN+rVV10": {"a_b_c_A": [5.113, 5.082, 5.152], "volume_per_cation_site_A3": 33.46, "by_element": {"Y": {"coordination": 7.2, "bond_A": 2.313, "bader_charge_e": 2.26}, "Hf": {"coordination": 6.7, "bond_A": 2.136, "bader_charge_e": 2.73}, "O": {"coordination": 3.5, "bond_A": 2.152, "bader_charge_e": -1.38}}, "rms_shift_from_the_pure_phase_A": 0.33, "share_of_Hf_and_Zr_with_eight_bonds_of_those_that_vacancies_allow": 0.43}, "r²SCAN": {"a_b_c_A": [5.125, 5.094, 5.17]}, "PBEsol": {"a_b_c_A": [5.109, 5.079, 5.146]}, "LDA": {"a_b_c_A": [5.065, 5.036, 5.094]}, "gap_eV": {"r²SCAN+rVV10": 4.82, "r²SCAN": 4.82, "PBEsol": 4.27, "LDA": 4.28, "HSE06": 5.98}, "last_filled_and_first_empty_levels'_shifts_from_the_polar_phase_eV": {"HSE06": [0.03, 0.48]}, "lowest_sites_found": [{"what": "anion vacancy", "bonded_sites": ["Hf", "Hf", "Hf", "Y"], "nearest_dopant_A": 2.1, "nearest_vacancy_A": 3.3}, {"what": "anion vacancy", "bonded_sites": ["Hf", "Hf", "Hf", "Y"], "nearest_dopant_A": 2.1, "nearest_vacancy_A": 3.3}]}, "non-polar orthorhombic (Pbcn)": {"search": "PET-MAD relaxed 363 starts, of which 141 kept this phase, and r²SCAN+rVV10 refined 13.", "not_found": "In r²SCAN+rVV10 it relaxed to a structure nearer to the polar phase. It ended 0.16 Å rms from the pure polar phase, with 1 atom over 0.7 Å from its sites, and 10% of the way to the antipolar phase. That end lies at +20.9 meV per formula unit from the polar phase."}}, "r²SCAN+rVV10_structure_of_the_polar_phase": {"cell_A": [[10.475, 0.0, 0.0], [0.0, 10.148, 0.0], [0.0, 0.0, 10.177]], "fractional_positions": {"Y": "0.0099 0.0044 0.0098; 0.0044 0.0076 0.5004; 0.9897 0.2435 0.2575; 0.9945 0.7437 0.7520", "Hf": "0.9777 0.2418 0.7535; 0.0124 0.5075 0.0021; 0.0140 0.5054 0.5043; 0.9823 0.7398 0.2506; 0.2484 0.0165 0.2405; 0.2313 0.0274 0.7503; 0.2668 0.2416 0.9999; 0.2646 0.2403 0.4962; 0.2320 0.5099 0.2448; 0.2312 0.4974 0.7590; 0.2642 0.7386 0.9888; 0.2598 0.7295 0.4991; 0.5148 0.0064 0.9964; 0.5142 0.0091 0.4929; 0.4858 0.2461 0.2496; 0.4845 0.2436 0.7476; 0.5166 0.5041 0.0007; 0.5171 0.5109 0.4996; 0.4801 0.7416 0.2446; 0.5042 0.7371 0.7589; 0.7322 0.0129 0.2476; 0.7308 0.0119 0.7479; 0.7654 0.2417 0.0042; 0.7627 0.2428 0.5017; 0.7324 0.5105 0.2488; 0.7386 0.5069 0.7513; 0.7687 0.7398 0.0009; 0.7686 0.7396 0.4985", "O": "0.1464 0.1396 0.1242; 0.1374 0.1230 0.3805; 0.1254 0.1498 0.6313; 0.1208 0.1457 0.8727; 0.0686 0.4238 0.1764; 0.1766 0.4024 0.4206; 0.0620 0.4083 0.6862; 0.1813 0.4044 0.9316; 0.1330 0.6547 0.1243; 0.1213 0.6473 0.3771; 0.1454 0.6237 0.6244; 0.1223 0.6305 0.8803; 0.0811 0.9087 0.2187; 0.1760 0.8862 0.6037; 0.1699 0.8878 0.8836; 0.3893 0.1111 0.1216; 0.3729 0.1118 0.3711; 0.3788 0.1031 0.6228; 0.3658 0.1077 0.8739; 0.3177 0.3430 0.1772; 0.4308 0.3437 0.4309; 0.3169 0.3409 0.6749; 0.4310 0.3417 0.9246; 0.3805 0.6089 0.1201; 0.3685 0.6031 0.3725; 0.3906 0.6435 0.6213; 0.3721 0.6045 0.8694; 0.3223 0.8493 0.1537; 0.3944 0.8585 0.4133; 0.4209 0.8488 0.9057; 0.6283 0.1456 0.1235; 0.6145 0.1465 0.3740; 0.6258 0.1430 0.6232; 0.6106 0.1413 0.8738; 0.5628 0.4139 0.1793; 0.6785 0.4127 0.4293; 0.5608 0.4152 0.6797; 0.6793 0.4067 0.9296; 0.6289 0.6465 0.1275; 0.6118 0.6503 0.3778; 0.6409 0.6433 0.6291; 0.6209 0.6396 0.8803; 0.5670 0.9076 0.1724; 0.6725 0.9048 0.4249; 0.5532 0.9052 0.6680; 0.6721 0.9000 0.9166; 0.8703 0.1074 0.1290; 0.8543 0.1066 0.3787; 0.8747 0.1118 0.6316; 0.8572 0.1075 0.8738; 0.8108 0.3489 0.1762; 0.9295 0.3377 0.4502; 0.8087 0.3379 0.6860; 0.9335 0.3367 0.9344; 0.8796 0.6077 0.1240; 0.8674 0.5979 0.3724; 0.8811 0.6013 0.6218; 0.8658 0.5987 0.8766; 0.8211 0.8445 0.1793; 0.9355 0.8221 0.4308; 0.8240 0.8565 0.6648; 0.9229 0.8325 0.9329"}}, "notes_on_the_results": {"doubts": ["The cell that is listed as tetragonal is so only on average. It has distorted with the cell's own period, and only 43% of the Hf and Zr that could have eight bonds keep them. An undistorted tetragonal phase would lie higher."]}, "run_times": ["one phase's search with PET-MAD, and its r²SCAN+rVV10 relaxations in our DFT code, 10 runs (94 atoms): 659 to 6,601 s each on 8 vCPUs (AMD EPYC, Intel Xeon).", "tighter r²SCAN+rVV10 relaxations of the phases in our DFT code, 4 runs (94 atoms): 71 to 135 s each on 8 vCPUs (AMD EPYC, Intel Xeon).", "r²SCAN+rVV10 single points in our DFT code, with a search for lower electronic states and Bader charges (94 atoms): 2,078 s on 8 vCPUs (AMD EPYC).", "the phases, bands and saddle relaxed again in r²SCAN, in our DFT code, with steps from PET-MAD (94 atoms): 3,019 s on 8 vCPUs (AMD EPYC).", "tighter r²SCAN relaxations of the phases in our DFT code (94 atoms): 298 s on 8 vCPUs (AMD EPYC).", "r²SCAN single points in our DFT code, with a search for lower electronic states (94 atoms): 1,070 s on 8 vCPUs (Intel Xeon).", "the phases, bands and saddle relaxed again in PBEsol, in our DFT code, with steps from PET-MAD (94 atoms): 2,152 s on 8 vCPUs (AMD EPYC).", "tighter PBEsol relaxations of the phases in our DFT code (94 atoms): 212 s on 8 vCPUs (Intel Xeon).", "PBEsol single points in our DFT code, with a search for lower electronic states (94 atoms): 149 s on 8 vCPUs (AMD EPYC).", "the phases, bands and saddle relaxed again in LDA, in our DFT code, with steps from PET-MAD (94 atoms): 809 s on 8 vCPUs (Intel Xeon).", "tighter LDA relaxations of the phases in our DFT code (94 atoms): 155 s on 8 vCPUs (AMD EPYC).", "LDA single points in our DFT code, with a search for lower electronic states (94 atoms): 247 s on 8 vCPUs (Intel Xeon).", "HSE06 single points in our DFT code, with a search for lower electronic states (94 atoms): 2,643 s on 16 vCPUs (AMD EPYC)."]}